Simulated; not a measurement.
{"formula": "Eu2AlSbO7", "space_group": "Imma", "property": "band gap", "method": {"name": "HSE06, without phonons or spin–orbit coupling", "program": "dft", "known_error": "We have no test on trivalent europium, whose empty 4f level may set the gap, and in our tests on three chalcogenides of divalent europium, whose gaps start from 4f levels, HSE06 was 1 to 1.5 eV narrower than the measured gap."}, "notes": ["HSE06 with spin–orbit coupling isn't set up here for magnets.", "Spin–orbit coupling, which is left out, splits a partly filled f shell, and may change this gap markedly.", "Coordinates of k are in the reciprocal axes of the conventional cell.", "The remaining notes are on the crystal's structure and ground state.", "r²SCAN puts Eu's filled 4f levels too high, which narrows the gap of a compound of divalent Eu or closes it, and its volume can be 5% too small. It also binds trivalent Eu too weakly, by about 0.6 eV for each Eu atom beyond its usual error, in our test against measurement.", "The ground state's two gaps alone don't show whether spin–orbit coupling has inverted the bands.", "r²SCAN can choose the wrong magnetic order, or give one to a crystal that really has none."], "caution": "The crystal's structure or ground state is in some doubt; see the notes after the results.", "values": {"band_gap_eV": 2.47, "gap_type": "direct", "valence_top_at": "zone-boundary point k = (0.5, 0, 0.5)", "conduction_bottom_at": "zone-boundary point k = (0.5, 0, 0.5)", "least_direct_gap_eV": 2.47, "band_gap_with_spin_orbit_eV": null}, "structure": {"cell": {"a": 7.198, "b": 7.271, "c": 10.166}, "sites": [["Eu", "4a", 0, 0, 0], ["Eu", "4c", 0.25, 0.25, 0.25], ["Al", "4d", 0.25, 0.25, 0.75], ["Sb", "4b", 0, 0, 0.5], ["O", "4e", 0, 0.25, 0.127], ["O", "4e", 0, 0.25, 0.4182], ["O", "4e", 0, 0.25, 0.8243], ["O", "16j", 0.2019, 0.0499, 0.6263]], "relaxed_in": "r²SCAN", "starting_structure": "a guess, made by putting other elements into another crystal's structure, and relaxing or resizing it with learned potentials"}, "ground_state": {"method": "r²SCAN", "program": "dft", "energy_above_hull_meV_per_atom": 0, "band_gap_eV": 0.09, "band_gap_with_spin_orbit_eV": 0.12, "magnetic_order": "ferromagnetic"}, "notes_on_the_results": {"notes": ["Both edges belong to the majority spin.", "The remaining notes are on the crystal's structure and ground state.", "Its Eu has a moment of about 6 μB, which marks it as trivalent, or nearly so. The real trivalent ion has no moment in its ground state, since its orbital moment, which is left out here, cancels its spin. r²SCAN also puts its one empty majority-spin 4f level at or just above the Fermi level, which closes any real gap or makes it far too narrow."]}, "run_times": {"this_property": ["HSE06 single point with band energies (22 atoms, 3×3×3 k-mesh, bands at 8 k-points, spin-polarised): 32 s on 16 vCPUs (AMD EPYC)."]}}